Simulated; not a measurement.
{"formula": "Mg2IrAg", "space_group": "P4/mmm", "property": "Bader charges", "method": {"name": "r²SCAN, with Bader's analysis of the density", "program": "our DFT code", "known_error": "In our tests on over 100 crystals, our DFT code's and VASP's mean charges of an element differed by 0.01 e in the median, and by about 0.3 e at most, in perchlorates, where our DFT code's match a calculation with all the electrons."}, "notes": ["A Bader charge is not an oxidation state: in a salt it's usually smaller, and in an alloy it also counts how the atoms share the space.", "Our own script averages the atoms' charges, and gives any maximum of the density on a bond between two like atoms of a non-metal or metalloid to those atoms.", "Electrons between the atoms, as in an electride, count as an atom's unless the density has a maximum there.", "The values leave out spin–orbit coupling."], "caution": "The crystal's structure or ground state is in some doubt; see the notes after the results.", "values": {"mean_charges_e": {"Mg": 1.6, "Ir": -2.14, "Ag": -1.05}, "mean_basin_volumes_Å3": {"Mg": 5.4, "Ir": 28.4, "Ag": 25.9}}, "structure": {"cell": {"a": 3.166, "c": 6.499}, "sites": [["Mg", "2g", 0, 0, 0.2245], ["Ir", "1c", 0.5, 0.5, 0], ["Ag", "1d", 0.5, 0.5, 0.5]], "relaxed_in": "r²SCAN", "starting_structure": "a calculated one from the Open Quantum Materials Database"}, "ground_state": {"method": "r²SCAN", "program": "our DFT code", "energy_above_hull_meV_per_atom": 0, "magnetic_order": "none"}, "notes_on_the_results": {"notes": ["The remaining notes are on the crystal's structure and ground state.", "Learned potentials relaxed some other structures of this formula and put them higher, and DFT didn't calculate them, so one may still be lower."]}, "run_times": {"this_property": ["Our DFT code, r²SCAN single point with Bader charges (4 atoms, 3,150 k-points): 17 s on 4 vCPUs (AMD EPYC)."]}}